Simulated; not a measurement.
{"formula": "C16H6Cu2N16", "space_group": "P2_1/c", "property": "orbital make-up of the electronic states", "method": {"name": "r²SCAN+rVV10, with Löwdin's projections of the states", "program": "our DFT code", "known_error": "In our tests on 61 crystals, our DFT code and VASP agreed within 0.05 eV on a centre and 1 point on a share nine times in ten, but another choice of orbitals often changes a share by 10 to 60% of itself, and typically moves a centre by 0.1 eV, or by 0.3 for an early metal's d and 0.7 for a metal's p."}, "notes": ["Our DFT code projects the states on free atoms' orbitals, made orthogonal by Löwdin's method, and our own script averages over energy, so counts and shares are approximate.", "A shell's centre is the mean energy of the middle 80% of its filled states, over all its element's atoms, and its marks are the means around their 10% and 90% points. Its count includes its share of the bonds, so a formally empty shell has one too.", "What a shell has below the lowest energy that is counted, as in the 2s bands of N, O and F, is left out, so its count can be short.", "Energies are from the valence-band top, and states are counted down to −12 eV. A shell may have gaps between its marks, so its centre is a mean and needn't be a level. Weight in a distant band can pull a mark far out, and the centre too.", "The shares of the highest filled and the lowest empty state are means over any states that are degenerate with them. Those within 0.3 eV can differ, since a flatter band nearby can outweigh that state.", "The rest of the states lies in shells that aren't named, such as most elements' outer s, or in no orbital, as between the atoms. Most metals' empty p shells aren't projected on, so their neighbours' counts and shares take in part of that weight.", "The remaining notes are on the crystal's structure and ground state.", "Without a U, the gap in r²SCAN+rVV10 of a compound with moments on an open d shell can be several times too narrow.", "r²SCAN+rVV10 can choose the wrong magnetic order, or give one to a crystal that really has none."], "caution": "The crystal's structure or ground state is in some doubt; see the notes after the results.", "values": {"filled_shells": {"Cu 3d": {"electrons_per_atom": 9.2, "centre_eV": -2.24, "lower_mark_eV": -5.1, "upper_mark_eV": -0.6}, "C 2p": {"electrons_per_atom": 2.3, "centre_eV": -5.28, "lower_mark_eV": -9.9, "upper_mark_eV": -2.3}, "N 2p": {"electrons_per_atom": 3.7, "centre_eV": -3.99, "lower_mark_eV": -9.1, "upper_mark_eV": -0.6}, "H 1s": {"electrons_per_atom": 0.6, "centre_eV": -6.29, "lower_mark_eV": -9.1, "upper_mark_eV": -3.7}}, "shares_within_0.3_eV_of_the_valence_band_top_percent": {"N 2p": 68, "Cu 3d": 24, "C 2p": 3, "the rest": 5}, "shares_within_0.3_eV_of_the_conduction_band_bottom_percent": {"Cu 3d": 58, "N 2p": 26, "C 2p": 5, "H 1s": 1, "the rest": 11}, "shares_of_the_highest_filled_state_percent": {"N 2p": 66, "Cu 3d": 27, "C 2p": 3, "the rest": 5}, "shares_of_the_lowest_empty_state_percent": {"Cu 3d": 58, "N 2p": 25, "C 2p": 5, "H 1s": 1, "the rest": 11}}, "structure": {"cell": {"a": 7.542, "b": 10.922, "c": 12.169, "beta": 112.35}, "sites": [["Cu", "4e", 0.1877, 0.0258, 0.2417], ["C", "4e", 0.0547, 0.5549, 0.5015], ["C", "4e", 0.1259, 0.7076, 0.3983], ["C", "4e", 0.1321, 0.0417, 0.6529], ["C", "4e", 0.2533, 0.7445, 0.0048], ["C", "4e", 0.2756, 0.695, 0.6091], ["C", "4e", 0.277, 0.2495, 0.9015], ["C", "4e", 0.4243, 0.1402, 0.0748], ["C", "4e", 0.42, 0.0505, 0.63], ["N", "4e", 0.023, 0.6084, 0.3978], ["N", "4e", 0.0189, 0.0412, 0.6966], ["N", "4e", 0.177, 0.5921, 0.6068], ["N", "4e", 0.2572, 0.1823, 0.3234], ["N", "4e", 0.2383, 0.0427, 0.5911], ["N", "4e", 0.2804, 0.1684, 0.9779], ["N", "4e", 0.4148, 0.5614, 0.8488], ["N", "4e", 0.4594, 0.6056, 0.3358], ["H", "4e", 0.1031, 0.7507, 0.8135], ["H", "4e", 0.3332, 0.6624, 0.0046], ["H", "4e", 0.3716, 0.7281, 0.6953]], "relaxed_in": "r²SCAN+rVV10", "starting_structure": "a measured one from the Crystallography Open Database"}, "ground_state": {"method": "r²SCAN+rVV10", "program": "our DFT code", "energy_above_hull_meV_per_atom": 338, "magnetic_order": "antiferromagnetic"}, "notes_on_the_results": {"notes": ["The remaining notes are on the crystal's structure and ground state.", "The crystal's relaxation moved far from the starting structure."]}, "run_times": {"this_property": ["Our DFT code, r²SCAN+rVV10 single point with density of states (80 atoms, 36 k-points, 200-point k-mesh for the density of states, spin-polarised): 19 min on 16 vCPUs (AMD EPYC)."]}}